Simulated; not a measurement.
{"formula": "Bi2O2Se", "space_group": "C2/c", "property": "band gap under pressure", "method": {"name": "r²SCAN+rVV10, from cells of slightly less and more volume with the shape and atoms relaxed, at 0 K", "program": "dft", "known_error": "In our tests of r²SCAN on nine mostly stiff crystals without moments, the gap's dE/d ln V was on average 1.0 eV from the measured one and its dE/dP 7 meV per GPa, though a soft crystal's error per GPa can be many times that."}, "notes": ["Its molecules, chains or layers are only weakly bound to one another, so the modulus, and any slope per GPa, is rough.", "The slopes leave out spin–orbit coupling, which can change them.", "The remaining notes are on the crystal's structure and ground state.", "Without spin–orbit coupling, the gap in r²SCAN+rVV10 of a compound of Pb, Bi or Po can be far wider than the real one, as it is in PbTe and Bi₂Te₃.", "With spin–orbit coupling a gap in r²SCAN+rVV10 is usually too narrow, so it needn't be nearer the real one than the gap without."], "caution": "Some of these results are doubtful; see the notes after them.", "structure": {"cell": {"a": 9.985, "b": 6.789, "c": 6.963, "beta": 123.51}, "sites": [["Bi", "8f", 0.1355, 0.1845, 0.1679], ["O", "8f", 0.1146, 0.0965, 0.4808], ["Se", "4e", 0, 0.576, 0.25]], "relaxed_in": "r²SCAN+rVV10", "starting_structure": "a calculated one from the Alexandria database"}, "values": {"gap_slope_with_pressure_meV_per_GPa": -72.1, "gap_slope_with_log_volume_eV": 3.96, "least_direct_gap_slope_with_log_volume_eV": 2.34, "hydrostatic_bulk_modulus_GPa": 54.9}, "ground_state": {"method": "r²SCAN+rVV10", "program": "dft", "energy_above_hull_meV_per_atom": 127, "band_gap_eV": 1.27, "band_gap_with_spin_orbit_eV": 1.09, "magnetic_order": "none"}, "notes_on_the_results": {"notes": ["With 2% less and more volume (steps of 0.02 in ln V), and the shape and atoms relaxed, the pressure changes by +1.19 and −1.00 GPa, which is a bulk modulus of 54.9 GPa. Each 1% of volume changes a by 0.64%, b by 0.17% and c by 0.23%, and the angles too.", "The r²SCAN+rVV10 gap changes by −78 meV when squeezed and by +80 meV when stretched, so dE/d ln V is 3.96 eV and dE/dP is −72.1 meV per GPa.", "The least direct gap changes by −45 meV when squeezed and by +48 meV when stretched, so its dE/d ln V is 2.34 eV and its dE/dP is −42.6 meV per GPa.", "Its elastic constants didn't settle whether the structure is mechanically stable, and these results are for it with its symmetry kept.", "The remaining notes are on the crystal's structure and ground state.", "The crystal lies 127 meV per atom above another structure of this formula, one from the Materials Project in space group I4/mmm."]}, "run_times": {"this_property": ["r²SCAN+rVV10 relaxation in a fixed cell, 9 runs (10 atoms, 6×6×6 k-mesh): from 8 s (3 steps) to 20 s (5 steps) on 16 vCPUs (AMD EPYC), summing to 2.0 min.", "r²SCAN+rVV10 single point with band energies (10 atoms, 48 k-points, bands at 63 k-points): 10 s on 4 vCPUs (AMD EPYC).", "r²SCAN+rVV10 single point with band energies, 2 runs (10 atoms, 48 k-points, bands at 63 k-points): 5 to 6 s each on 16 vCPUs (AMD EPYC).", "Together these used 35 vCPU-minutes."]}}